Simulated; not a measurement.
{"formula": "Sr2NiHfS5", "space_group": "Cmc2_1", "property": "effective masses", "method": {"name": "r²SCAN without spin–orbit coupling or phonons, as the bare bands' conductivity masses, averaged over each edge's carriers at 300 K", "program": "The DFT code and BoltzTraP2 26.3.1", "known_error": "We have no test on magnets, whose masses depend strongly on the functional."}, "notes": ["A carrier's mass is the harmonic mean over directions.", "The distance to the next band is the least at one k-point, among the states within 0.1 eV of the edge.", "The moments are held in their order, which a real crystal may have lost at 300 K. Another order, even of nearly the same energy, can halve or double a heavy mass.", "The remaining notes are on the crystal's structure and ground state.", "r²SCAN's large moments can open a gap in a chalcogenide or pnictide of Fe, Co or Ni that is really a metal, as FeSe is, though a real gap may also be over twice as wide.", "r²SCAN can choose the wrong magnetic order, or give one to a crystal that really has none."], "caution": "Some of these results are doubtful; see the notes after them.", "values": {"electron_mass_mₑ": 1.8, "electron_masses_by_direction_mₑ": {"along a": 0.81, "along c": 3.0, "along b": 9.7}, "electron_density_of_states_mass_mₑ": 2.5, "effective_density_of_conduction_states_at_300_K_per_cm3": 1e+20, "distance_to_the_next_conduction_band_of_its_spin_eV": 0.0, "hole_mass_mₑ": 0.73, "hole_masses_by_direction_mₑ": {"along a": 0.31, "along c": 1.7, "along b": 2.9}, "hole_density_of_states_mass_mₑ": 1.0, "effective_density_of_valence_states_at_300_K_per_cm3": 2.6e+19, "distance_to_the_next_valence_band_of_its_spin_eV": 0.1}, "structure": {"cell": {"a": 3.927, "b": 16.965, "c": 12.14}, "sites": [["Sr", "4a", 0, 0.1196, 0], ["Sr", "4a", 0, 0.1135, 0.3606], ["Ni", "4a", 0, 0.437, 0.1149], ["Hf", "4a", 0, 0.2007, 0.6956], ["S", "4a", 0, 0.0498, 0.7004], ["S", "4a", 0, 0.295, 0.3355], ["S", "4a", 0, 0.3076, 0.0526], ["S", "4a", 0, 0.3469, 0.6821], ["S", "4a", 0, 0.4974, 0.95]], "relaxed_in": "r²SCAN", "starting_structure": "a calculated one from the Alexandria database"}, "ground_state": {"method": "r²SCAN", "program": "dft", "energy_above_hull_meV_per_atom": 52, "magnetic_order": "antiferromagnetic"}, "notes_on_the_results": {"notes": ["The gap of these bands, 0.36 eV, is well under HSE06's, 1.30, but HSE06 can overstate the gaps of such compounds, so either may be the nearer.", "The real crystal may be a metal, without these band edges.", "The magnetic cell is twice as large as the crystal's primitive cell. That folds the bands, so the next band can be the same one, brought from another wavevector."]}, "run_times": {"this_property": ["r²SCAN single point with band energies, 8 runs (36 atoms, 96 k-points, spin-polarised): from 3.1 min (bands at 26 k-points) to 11 min (bands at 252 k-points) on 16 vCPUs (AMD EPYC), summing to 63 min.", "BoltzTraP2, band interpolation and Boltzmann transport (36 atoms, 14 bands, 429 irreducible k-points): 11 s on 4 vCPUs (Intel Xeon).", "Together these used 17 vCPU-hours."]}}